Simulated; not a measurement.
{"material": "amorphous Hf₀.₆Al₀.₄O₁.₈ on GaSb", "family": "amorphous insulators on silicon, germanium and other cubic channels", "design": {"channel": "GaSb", "host": "Hf", "guest": "Al", "share": 0.4, "nitrogen": 0}, "what": "one periodic stack of amorphous Hf₀.₆Al₀.₄O₁.₈ and GaSb(001), with two interfaces", "formula": "Al24Ga48Hf36O120Sb40", "method": "A stack is periodic, with two abrupt interfaces on GaSb(001), and has no native oxide, interlayer, hydrogen or fixed charge. Both of the channel's faces end in Ga. The insulator has just enough extra anions to take the electrons of the faces' cut bonds. The insulator was melted and quenched between the faces by the learned potential PET-MAD, with every mass set to 25 u, under restraints that keep the channel whole, its back bonds free of anions, the anions apart and the film unpolarised. Then r²SCAN relaxed it for up to about eight steps at one k-point, with the channel's inner planes held, and lined up the two sides by the potentials at their atoms. The insulator's edges are medians over 6 cells of the glass alone, which PET-MAD quenched and r²SCAN relaxed. They are from PBE0 with 1/ε∞ of exact exchange, in one snapshot of PET-MAD's zero-point and 300 K vibrations. The channel's edges are HSE06's at r²SCAN's lattice, with the valence edge raised as spin–orbit coupling raises r²SCAN's. The code is our DFT code, but for the channel's lattice and spin–orbit shift and the glass's ε∞, which are VASP's.", "check_against_measurements": {"summary": "This method failed its check, against internal photoemission from one group on 12 channels and photoemission from seven groups on silicon. Between channels, a change in the insulator's conduction edge over the channel's valence edge was 0.68 eV off (root mean square), where 0.5 was allowed and predicting no change gives 0.70. A change of insulator was 0.69 eV off for electrons, against 0.64, and 0.87 for holes, against 0.92. Without silica, both were about twice as far off as predicting no change. Against internal photoemission, the conduction edges of insulators other than silica lay 0.5 eV too low on silicon, on average, and 0.5 eV too high on germanium. Barriers for holes were 0.7 eV too high on average, and Al₂O₃'s and HfO₂'s on silicon 0.9 to 2.3 eV too high. Nine of the alloy channels weren't compared, SiGe among them. The channel's gap, which the barrier for electrons subtracts, is unchecked, as are the density, the permittivity and the bonds.", "properties": {}}, "caveats": ["The potential feels no long-range field, and it sets where the ions near the interface end up, and so the interface's dipole. Melting eight pairs again in r²SCAN moved their mean barriers by up to 0.7 eV, and the standard errors leave that out.", "A stack has a gap if r²SCAN gives it over 0.3 eV at its one k-point. The others are averaged in, and the mean is unsound if they are the majority.", "By our own rule, a cell is partly crystallised if its cations' strongest Bragg peak is over half a perfect crystal's. Glassy ones have 0.15 to 0.4 of it, and some lie between.", "The hybrid's gaps of these glasses can miss those of real films by about 2 eV either way. Silica's is 9.9 eV against a measured 8.9 (Afanas'ev and Stesmans, 2000)."], "this_stack": {"electron_barrier_ev": 2.28, "hole_barrier_ev": 3.784, "r2scan_gap_at_one_k_point_ev": 1.008}, "mean_of_all_stacks": {"electron_barrier_ev": 2.454, "hole_barrier_ev": 3.611, "percent_with_a_gap": 90.0}, "partly_crystallised": false, "strongest_bragg_peak_of_the_cations": 0.15, "mean_atom_of_the_channel_faces": {"bonds_to_insulator_anions": 2.125, "bonds_to_insulator_cations": 0.125, "bonds_along_the_face": 0.0, "share_with_under_four_bonds": 0.062}, "largest_force_left_ev_angstrom": 0.232, "quench_ps": 13.8, "structure_from_learned_potential": {"lattice_angstrom": [[12.272, 0.0, 0.0], [0.0, 12.272, 0.0], [0.0, 0.0, 32.675]], "sites_fractional": [["Ga", 0.9649, 0.9602, 0.4704], ["Ga", 0.2723, 0.2815, 0.4794], ["Ga", 0.0665, 0.4946, 0.4806], ["Ga", 0.2103, 0.7436, 0.4764], ["Ga", 0.5408, 0.0506, 0.4789], ["Ga", 0.7317, 0.2559, 0.4596], ["Ga", 0.4455, 0.4909, 0.4707], ["Ga", 0.7684, 0.7813, 0.4648], ["Sb", 0.1349, 0.3652, 0.4221], ["Sb", 0.3801, 0.1327, 0.4312], ["Sb", 0.1106, 0.8689, 0.4215], ["Sb", 0.3608, 0.6429, 0.4242], ["Sb", 0.6064, 0.3938, 0.422], ["Sb", 0.8713, 0.1214, 0.4237], ["Sb", 0.6226, 0.8937, 0.4238], ["Sb", 0.8842, 0.6166, 0.4311], ["Ga", 0.9974, 0.2469, 0.3765], ["Ga", 0.2514, 0.0033, 0.38], ["Ga", 0.9903, 0.7391, 0.3762], ["Ga", 0.2513, 0.505, 0.3763], ["Ga", 0.4981, 0.2499, 0.3773], ["Ga", 0.7503, 0.0015, 0.3743], ["Ga", 0.5017, 0.7549, 0.3777], ["Ga", 0.7526, 0.5073, 0.3787], ["Sb", 0.125, 0.125, 0.3286], ["Sb", 0.375, 0.375, 0.3286], ["Sb", 0.125, 0.625, 0.3286], ["Sb", 0.375, 0.875, 0.3286], ["Sb", 0.625, 0.125, 0.3286], ["Sb", 0.875, 0.375, 0.3286], ["Sb", 0.625, 0.625, 0.3286], ["Sb", 0.875, 0.875, 0.3286], ["Ga", 0.0, 0.0, 0.2817], ["Ga", 0.25, 0.25, 0.2817], ["Ga", 0.0, 0.5, 0.2817], ["Ga", 0.25, 0.75, 0.2817], ["Ga", 0.5, 0.0, 0.2817], ["Ga", 0.75, 0.25, 0.2817], ["Ga", 0.5, 0.5, 0.2817], ["Ga", 0.75, 0.75, 0.2817], ["Sb", 0.125, 0.375, 0.2347], ["Sb", 0.375, 0.125, 0.2347], ["Sb", 0.125, 0.875, 0.2347], ["Sb", 0.375, 0.625, 0.2347], ["Sb", 0.625, 0.375, 0.2347], ["Sb", 0.875, 0.125, 0.2347], ["Sb", 0.625, 0.875, 0.2347], ["Sb", 0.875, 0.625, 0.2347], ["Ga", 0.0, 0.25, 0.1878], ["Ga", 0.25, 0.0, 0.1878], ["Ga", 0.0, 0.75, 0.1878], ["Ga", 0.25, 0.5, 0.1878], ["Ga", 0.5, 0.25, 0.1878], ["Ga", 0.75, 0.0, 0.1878], ["Ga", 0.5, 0.75, 0.1878], ["Ga", 0.75, 0.5, 0.1878], ["Sb", 0.125, 0.125, 0.1408], ["Sb", 0.375, 0.375, 0.1408], ["Sb", 0.125, 0.625, 0.1408], ["Sb", 0.375, 0.875, 0.1408], ["Sb", 0.625, 0.125, 0.1408], ["Sb", 0.875, 0.375, 0.1408], ["Sb", 0.625, 0.625, 0.1408], ["Sb", 0.875, 0.875, 0.1408], ["Ga", 0.0086, 0.9904, 0.0931], ["Ga", 0.2495, 0.2529, 0.0935], ["Ga", 0.0003, 0.4961, 0.095], ["Ga", 0.2546, 0.7478, 0.0911], ["Ga", 0.5078, 0.9953, 0.0945], ["Ga", 0.7469, 0.2527, 0.0905], ["Ga", 0.4951, 0.501, 0.092], ["Ga", 0.7551, 0.7454, 0.0937], ["Sb", 0.1168, 0.3724, 0.0464], ["Sb", 0.3771, 0.1188, 0.051], ["Sb", 0.1221, 0.8578, 0.0427], ["Sb", 0.3716, 0.62, 0.0404], ["Sb", 0.6041, 0.3679, 0.0431], ["Sb", 0.8851, 0.1173, 0.0467], ["Sb", 0.6346, 0.8718, 0.0466], ["Sb", 0.8773, 0.6149, 0.047], ["Ga", 0.0378, 0.2063, 0.9997], ["Ga", 0.2447, 0.0049, 0.0057], ["Ga", 0.9945, 0.7216, 0.99], ["Ga", 0.2013, 0.5179, 0.9952], ["Ga", 0.4821, 0.2223, 0.9933], ["Ga", 0.804, 0.9526, 0.0047], ["Ga", 0.5316, 0.7297, 0.9997], ["Ga", 0.7193, 0.5159, 0.0043], ["Hf", 0.1991, 0.127, 0.8373], ["Hf", 0.8235, 0.5677, 0.585], ["O", 0.762, 0.4805, 0.9493], ["O", 0.574, 0.1661, 0.5752], ["O", 0.2543, 0.642, 0.7173], ["O", 0.3059, 0.6696, 0.5563], ["O", 0.5392, 0.9633, 0.7133], ["O", 0.1395, 0.4491, 0.8223], ["O", 0.3191, 0.0554, 0.8011], ["O", 0.1664, 0.8647, 0.7374], ["Hf", 0.3672, 0.536, 0.7302], ["O", 0.5095, 0.4989, 0.6975], ["O", 0.075, 0.8702, 0.9268], ["Al", 0.8584, 0.321, 0.5571], ["Al", 0.8662, 0.5492, 0.6749], ["Hf", 0.4683, 0.3052, 0.6974], ["O", 0.2755, 0.4173, 0.8762], ["O", 0.7737, 0.9121, 0.5752], ["Hf", 0.261, 0.8996, 0.7839], ["O", 0.1183, 0.6436, 0.8704], ["O", 0.9061, 0.8531, 0.9829], ["O", 0.7508, 0.5626, 0.6446], ["Al", 0.4176, 0.712, 0.7941], ["Al", 0.6712, 0.8617, 0.8728], ["O", 0.124, 0.4988, 0.6684], ["Hf", 0.3668, 0.7639, 0.5988], ["Hf", 0.2441, 0.5239, 0.5467], ["O", 0.7844, 0.2219, 0.925], ["Hf", 0.429, 0.0329, 0.6748], ["Al", 0.8046, 0.7893, 0.5496], ["O", 0.6174, 0.1828, 0.4893], ["O", 0.9912, 0.1655, 0.6751], ["O", 0.9584, 0.9476, 0.7595], ["Hf", 0.4879, 0.015, 0.7721], ["Al", 0.8516, 0.3443, 0.7], ["Al", 0.9216, 0.1982, 0.9061], ["O", 0.1271, 0.3419, 0.6189], ["O", 0.3319, 0.9078, 0.6519], ["O", 0.0735, 0.5756, 0.7602], ["O", 0.383, 0.5879, 0.9236], ["O", 0.7271, 0.7123, 0.5908], ["O", 0.27, 0.7431, 0.8052], ["Al", 0.1938, 0.8699, 0.6547], ["Al", 0.8762, 0.4493, 0.8623], ["Hf", 0.1397, 0.9489, 0.5542], ["O", 0.5341, 0.8555, 0.8848], ["O", 0.0083, 0.8767, 0.576], ["Al", 0.0492, 0.2187, 0.7202], ["Al", 0.2078, 0.9136, 0.9158], ["O", 0.4461, 0.3324, 0.8342], ["O", 0.7123, 0.0887, 0.6259], ["O", 0.8915, 0.4296, 0.8073], ["Hf", 0.6346, 0.2397, 0.6269], ["Hf", 0.1023, 0.6302, 0.7015], ["Hf", 0.8914, 0.0253, 0.5614], ["Hf", 0.4343, 0.5009, 0.6304], ["O", 0.5882, 0.2215, 0.8941], ["Hf", 0.7561, 0.6482, 0.9289], ["O", 0.7174, 0.5297, 0.5457], ["O", 0.9292, 0.6775, 0.9353], ["O", 0.7644, 0.8095, 0.9119], ["O", 0.1992, 0.8381, 0.5993], ["Al", 0.6254, 0.8976, 0.6756], ["Hf", 0.3754, 0.4304, 0.924], ["O", 0.171, 0.1312, 0.9858], ["O", 0.6005, 0.3399, 0.7368], ["O", 0.3416, 0.0116, 0.7301], ["O", 0.8252, 0.604, 0.8682], ["Al", 0.4316, 0.9162, 0.9257], ["Al", 0.6861, 0.0831, 0.8241], ["O", 0.4976, 0.0441, 0.9209], ["O", 0.4759, 0.795, 0.9537], ["Hf", 0.1123, 0.2623, 0.5627], ["O", 0.4908, 0.6615, 0.8369], ["O", 0.4836, 0.6329, 0.7552], ["O", 0.5615, 0.5827, 0.6067], ["Hf", 0.4545, 0.7103, 0.8957], ["O", 0.1339, 0.2587, 0.8786], ["O", 0.6301, 0.7589, 0.6726], ["O", 0.9262, 0.4332, 0.581], ["O", 0.6154, 0.6347, 0.8971], ["Hf", 0.9147, 0.9017, 0.921], ["O", 0.7029, 0.7428, 0.514], ["Al", 0.6786, 0.2152, 0.5386], ["O", 0.9311, 0.42, 0.6652], ["Al", 0.857, 0.7335, 0.8423], ["O", 0.3086, 0.5464, 0.7922], ["O", 0.8643, 0.8706, 0.4993], ["Hf", 0.1557, 0.6139, 0.8124], ["Hf", 0.628, 0.5055, 0.7427], ["O", 0.9232, 0.0417, 0.6215], ["Al", 0.1975, 0.3736, 0.667], ["O", 0.3278, 0.4185, 0.4969], ["O", 0.5353, 0.4066, 0.9354], ["O", 0.102, 0.9746, 0.6721], ["O", 0.006, 0.4706, 0.8934], ["O", 0.9386, 0.0553, 0.8892], ["Al", 0.0324, 0.4681, 0.6225], ["O", 0.1116, 0.4072, 0.5295], ["O", 0.1379, 0.9661, 0.821], ["O", 0.3418, 0.185, 0.6841], ["O", 0.9566, 0.2142, 0.5602], ["O", 0.1541, 0.6108, 0.4975], ["Hf", 0.8991, 0.5655, 0.7687], ["O", 0.0245, 0.2225, 0.9434], ["O", 0.3361, 0.4509, 0.5874], ["O", 0.3327, 0.4188, 0.6753], ["Al", 0.1258, 0.4016, 0.8724], ["O", 0.5412, 0.1666, 0.6722], ["O", 0.6606, 0.6512, 0.9821], ["Hf", 0.0505, 0.7162, 0.5984], ["O", 0.548, 0.9572, 0.6335], ["O", 0.695, 0.0066, 0.871], ["Hf", 0.8851, 0.2515, 0.8042], ["Al", 0.0765, 0.9703, 0.7277], ["Hf", 0.6528, 0.5878, 0.8366], ["O", 0.2177, 0.205, 0.5236], ["O", 0.3713, 0.6514, 0.6401], ["O", 0.325, 0.1696, 0.8769], ["Hf", 0.6256, 0.0005, 0.5783], ["O", 0.9263, 0.633, 0.712], ["O", 0.1673, 0.291, 0.7097], ["O", 0.7899, 0.4679, 0.7205], ["O", 0.1191, 0.5694, 0.5876], ["O", 0.5437, 0.1193, 0.8188], ["Hf", 0.5952, 0.6474, 0.5473], ["O", 0.6104, 0.1603, 0.9785], ["Hf", 0.6764, 0.3568, 0.916], ["O", 0.8327, 0.0666, 0.8095], ["O", 0.734, 0.2987, 0.5824], ["Hf", 0.9742, 0.9988, 0.8294], ["O", 0.3872, 0.2395, 0.9445], ["O", 0.5091, 0.7767, 0.5734], ["Al", 0.0541, 0.0778, 0.6387], ["O", 0.7228, 0.4366, 0.8669], ["O", 0.8173, 0.1225, 0.7302], ["O", 0.9155, 0.6918, 0.5596], ["O", 0.7566, 0.0941, 0.5437], ["O", 0.9202, 0.8574, 0.858], ["O", 0.2494, 0.4094, 0.96], ["O", 0.1329, 0.0942, 0.5941], ["O", 0.6559, 0.9813, 0.7829], ["O", 0.769, 0.2594, 0.6695], ["O", 0.7914, 0.0025, 0.9507], ["Hf", 0.307, 0.3891, 0.8123], ["O", 0.5247, 0.3564, 0.6403], ["O", 0.1231, 0.1033, 0.7407], ["Hf", 0.2081, 0.1872, 0.9273], ["O", 0.1045, 0.7538, 0.659], ["O", 0.5437, 0.9822, 0.5277], ["O", 0.3029, 0.9616, 0.9554], ["O", 0.1741, 0.0499, 0.8971], ["O", 0.736, 0.6019, 0.7804], ["O", 0.0195, 0.0228, 0.5192], ["O", 0.2318, 0.2487, 0.796], ["O", 0.4977, 0.5694, 0.5126], ["O", 0.1069, 0.6102, 0.9654], ["O", 0.0235, 0.1559, 0.8169], ["O", 0.4601, 0.1833, 0.7527], ["O", 0.9376, 0.2926, 0.7423], ["O", 0.718, 0.2322, 0.8099], ["O", 0.2093, 0.8568, 0.5143], ["O", 0.7852, 0.3005, 0.5103], ["Al", 0.0452, 0.6054, 0.9142], ["Al", 0.4529, 0.1706, 0.8999], ["Hf", 0.5563, 0.2804, 0.795], ["O", 0.9574, 0.6051, 0.6326], ["Hf", 0.7966, 0.9816, 0.751], ["Hf", 0.2849, 0.1711, 0.7425], ["O", 0.9463, 0.6816, 0.806], ["O", 0.9029, 0.2952, 0.8647], ["O", 0.3256, 0.8405, 0.8954], ["O", 0.7156, 0.7655, 0.8346], ["Al", 0.6535, 0.6676, 0.6348], ["O", 0.4293, 0.8606, 0.786], ["Hf", 0.6687, 0.0963, 0.9279], ["O", 0.3727, 0.3721, 0.7513], ["O", 0.7596, 0.9482, 0.6911], ["O", 0.5924, 0.462, 0.8001], ["Hf", 0.823, 0.1009, 0.6677]]}, "structure_after_r2scan": {"lattice_angstrom": [[12.272, 0.0, 0.0], [0.0, 12.272, 0.0], [0.0, 0.0, 32.675]], "sites_fractional": [["Ga", 0.9724, 0.9613, 0.4675], ["Ga", 0.2728, 0.2754, 0.4769], ["Ga", 0.0648, 0.4883, 0.4792], ["Ga", 0.2143, 0.7338, 0.4759], ["Ga", 0.5419, 0.0399, 0.4773], ["Ga", 0.7298, 0.2485, 0.4594], ["Ga", 0.4454, 0.4827, 0.4689], ["Ga", 0.7719, 0.783, 0.4681], ["Sb", 0.1351, 0.3624, 0.4206], ["Sb", 0.3825, 0.1291, 0.4307], ["Sb", 0.116, 0.8638, 0.4213], ["Sb", 0.3625, 0.638, 0.4239], ["Sb", 0.6077, 0.3889, 0.4221], ["Sb", 0.8736, 0.1208, 0.4233], ["Sb", 0.6266, 0.8882, 0.4241], ["Sb", 0.8857, 0.6179, 0.4327], ["Ga", 0.9967, 0.2466, 0.3756], ["Ga", 0.2521, 0.0027, 0.3799], ["Ga", 0.9907, 0.7386, 0.3761], ["Ga", 0.2503, 0.5041, 0.3758], ["Ga", 0.4978, 0.248, 0.3767], ["Ga", 0.7507, 0.0008, 0.3744], ["Ga", 0.5016, 0.7537, 0.3775], ["Ga", 0.7532, 0.5075, 0.3792], ["Sb", 0.125, 0.125, 0.3286], ["Sb", 0.375, 0.375, 0.3286], ["Sb", 0.125, 0.625, 0.3286], ["Sb", 0.375, 0.875, 0.3286], ["Sb", 0.625, 0.125, 0.3286], ["Sb", 0.875, 0.375, 0.3286], ["Sb", 0.625, 0.625, 0.3286], ["Sb", 0.875, 0.875, 0.3286], ["Ga", 0.0, 0.0, 0.2817], ["Ga", 0.25, 0.25, 0.2817], ["Ga", 0.0, 0.5, 0.2817], ["Ga", 0.25, 0.75, 0.2817], ["Ga", 0.5, 0.0, 0.2817], ["Ga", 0.75, 0.25, 0.2817], ["Ga", 0.5, 0.5, 0.2817], ["Ga", 0.75, 0.75, 0.2817], ["Sb", 0.125, 0.375, 0.2347], ["Sb", 0.375, 0.125, 0.2347], ["Sb", 0.125, 0.875, 0.2347], ["Sb", 0.375, 0.625, 0.2347], ["Sb", 0.625, 0.375, 0.2347], ["Sb", 0.875, 0.125, 0.2347], ["Sb", 0.625, 0.875, 0.2347], ["Sb", 0.875, 0.625, 0.2347], ["Ga", 0.0, 0.25, 0.1878], ["Ga", 0.25, 0.0, 0.1878], ["Ga", 0.0, 0.75, 0.1878], ["Ga", 0.25, 0.5, 0.1878], ["Ga", 0.5, 0.25, 0.1878], ["Ga", 0.75, 0.0, 0.1878], ["Ga", 0.5, 0.75, 0.1878], ["Ga", 0.75, 0.5, 0.1878], ["Sb", 0.125, 0.125, 0.1408], ["Sb", 0.375, 0.375, 0.1408], ["Sb", 0.125, 0.625, 0.1408], ["Sb", 0.375, 0.875, 0.1408], ["Sb", 0.625, 0.125, 0.1408], ["Sb", 0.875, 0.375, 0.1408], ["Sb", 0.625, 0.625, 0.1408], ["Sb", 0.875, 0.875, 0.1408], ["Ga", 0.0074, 0.9929, 0.0924], ["Ga", 0.2509, 0.2529, 0.0912], ["Ga", 0.9951, 0.499, 0.0941], ["Ga", 0.2554, 0.7478, 0.0918], ["Ga", 0.5033, 0.0022, 0.0928], ["Ga", 0.7553, 0.2467, 0.0932], ["Ga", 0.4901, 0.5063, 0.0941], ["Ga", 0.7582, 0.743, 0.0934], ["Sb", 0.1124, 0.3734, 0.0454], ["Sb", 0.3881, 0.1334, 0.0426], ["Sb", 0.1263, 0.8603, 0.0423], ["Sb", 0.3708, 0.6226, 0.04], ["Sb", 0.619, 0.3769, 0.0516], ["Sb", 0.8865, 0.1197, 0.044], ["Sb", 0.6313, 0.8713, 0.0479], ["Sb", 0.8896, 0.6285, 0.0436], ["Ga", 0.0403, 0.2099, 0.9957], ["Ga", 0.2484, 0.0065, 0.0045], ["Ga", 0.0161, 0.7412, 0.9806], ["Ga", 0.1989, 0.5264, 0.9971], ["Ga", 0.5155, 0.264, 0.9952], ["Ga", 0.7947, 0.9544, 0.0059], ["Ga", 0.5305, 0.7332, 0.9994], ["Ga", 0.7269, 0.5194, 0.0095], ["Hf", 0.1988, 0.0848, 0.8323], ["Hf", 0.8184, 0.5447, 0.586], ["O", 0.7483, 0.4676, 0.9535], ["O", 0.574, 0.1534, 0.5744], ["O", 0.246, 0.605, 0.7223], ["O", 0.304, 0.6527, 0.5568], ["O", 0.5358, 0.9409, 0.7097], ["O", 0.1279, 0.4134, 0.8207], ["O", 0.3174, 0.022, 0.7954], ["O", 0.179, 0.8424, 0.723], ["Hf", 0.3619, 0.501, 0.7333], ["O", 0.5069, 0.4635, 0.7018], ["O", 0.0638, 0.8395, 0.9349], ["Al", 0.8607, 0.3031, 0.5562], ["Al", 0.8602, 0.5266, 0.6748], ["Hf", 0.4699, 0.2799, 0.6983], ["O", 0.258, 0.4039, 0.877], ["O", 0.7702, 0.8944, 0.5753], ["Hf", 0.2609, 0.8708, 0.7751], ["O", 0.1049, 0.6276, 0.8661], ["O", 0.8952, 0.8527, 0.9833], ["O", 0.7432, 0.538, 0.6452], ["Al", 0.4205, 0.6915, 0.794], ["Al", 0.6549, 0.845, 0.8741], ["O", 0.1153, 0.48, 0.6709], ["Hf", 0.3629, 0.7438, 0.6011], ["Hf", 0.2414, 0.5103, 0.5454], ["O", 0.7807, 0.2102, 0.9183], ["Hf", 0.4279, 0.0119, 0.6714], ["Al", 0.7953, 0.7654, 0.5565], ["O", 0.6182, 0.1714, 0.4885], ["O", 0.99, 0.146, 0.6719], ["O", 0.9626, 0.9038, 0.7462], ["Hf", 0.4906, 0.9885, 0.7685], ["Al", 0.8471, 0.3239, 0.7004], ["Al", 0.9168, 0.182, 0.9041], ["O", 0.1242, 0.3283, 0.6185], ["O", 0.3315, 0.883, 0.6495], ["O", 0.0592, 0.5754, 0.7671], ["O", 0.3847, 0.5649, 0.9215], ["O", 0.7197, 0.6911, 0.5941], ["O", 0.2714, 0.7155, 0.8003], ["Al", 0.1925, 0.8447, 0.6588], ["Al", 0.8688, 0.4331, 0.8636], ["Hf", 0.1411, 0.9292, 0.5551], ["O", 0.5157, 0.8481, 0.8816], ["O", 0.0055, 0.8566, 0.5737], ["Al", 0.0456, 0.1933, 0.7181], ["Al", 0.1902, 0.8873, 0.9148], ["O", 0.4225, 0.2691, 0.839], ["O", 0.7082, 0.0712, 0.6254], ["O", 0.8835, 0.418, 0.8079], ["Hf", 0.6359, 0.222, 0.6268], ["Hf", 0.0952, 0.6115, 0.7043], ["Hf", 0.8901, 0.9998, 0.5553], ["Hf", 0.4261, 0.4765, 0.6297], ["O", 0.5794, 0.217, 0.8882], ["Hf", 0.7502, 0.6319, 0.9315], ["O", 0.7132, 0.5146, 0.5456], ["O", 0.9208, 0.6647, 0.9336], ["O", 0.7465, 0.7964, 0.9142], ["O", 0.1923, 0.8121, 0.601], ["Al", 0.6225, 0.8756, 0.6727], ["Hf", 0.3579, 0.4053, 0.9262], ["O", 0.166, 0.1249, 0.9838], ["O", 0.5983, 0.3071, 0.7424], ["O", 0.3415, 0.9881, 0.7255], ["O", 0.8176, 0.5876, 0.8664], ["Al", 0.4205, 0.9127, 0.9202], ["Al", 0.6942, 0.045, 0.8194], ["O", 0.4928, 0.0414, 0.9201], ["O", 0.4685, 0.7935, 0.9528], ["Hf", 0.114, 0.2499, 0.5606], ["O", 0.484, 0.6436, 0.839], ["O", 0.4789, 0.599, 0.7582], ["O", 0.5537, 0.5598, 0.6062], ["Hf", 0.4453, 0.6954, 0.8983], ["O", 0.1478, 0.2252, 0.8735], ["O", 0.6193, 0.7361, 0.6726], ["O", 0.9251, 0.4161, 0.5807], ["O", 0.6083, 0.6189, 0.8999], ["Hf", 0.8878, 0.8896, 0.9228], ["O", 0.7052, 0.7323, 0.516], ["Al", 0.6792, 0.2007, 0.5382], ["O", 0.9236, 0.3986, 0.6648], ["Al", 0.8393, 0.7217, 0.8423], ["O", 0.3076, 0.5056, 0.7954], ["O", 0.8648, 0.8828, 0.4976], ["Hf", 0.1634, 0.5817, 0.8131], ["Hf", 0.6192, 0.472, 0.7483], ["O", 0.9196, 0.0294, 0.6157], ["Al", 0.1913, 0.3559, 0.6675], ["O", 0.327, 0.4119, 0.4952], ["O", 0.515, 0.3693, 0.9494], ["O", 0.0972, 0.9544, 0.6655], ["O", 0.0008, 0.4546, 0.8938], ["O", 0.9222, 0.0376, 0.8902], ["Al", 0.0285, 0.4509, 0.6229], ["O", 0.1085, 0.398, 0.5278], ["O", 0.131, 0.933, 0.8096], ["O", 0.3431, 0.166, 0.6826], ["O", 0.9613, 0.2007, 0.5555], ["O", 0.154, 0.6019, 0.4968], ["Hf", 0.8832, 0.5573, 0.7697], ["O", 0.0241, 0.2085, 0.9386], ["O", 0.3309, 0.4299, 0.5862], ["O", 0.3272, 0.3995, 0.6763], ["Al", 0.1101, 0.3677, 0.8719], ["O", 0.542, 0.146, 0.6721], ["O", 0.6579, 0.6487, 0.9836], ["Hf", 0.0474, 0.6981, 0.5995], ["O", 0.546, 0.9382, 0.6309], ["O", 0.6907, 0.9867, 0.8701], ["Hf", 0.8904, 0.2413, 0.803], ["Al", 0.0767, 0.9461, 0.7203], ["Hf", 0.6426, 0.5645, 0.8407], ["O", 0.2194, 0.2002, 0.5209], ["O", 0.367, 0.6275, 0.6414], ["O", 0.3199, 0.0877, 0.8732], ["Hf", 0.6249, 0.987, 0.5765], ["O", 0.9203, 0.6075, 0.7123], ["O", 0.1634, 0.2684, 0.7089], ["O", 0.7815, 0.445, 0.7223], ["O", 0.116, 0.5538, 0.5881], ["O", 0.55, 0.0869, 0.8179], ["Hf", 0.5915, 0.6327, 0.5475], ["O", 0.6283, 0.1954, 0.9689], ["Hf", 0.6679, 0.3344, 0.9239], ["O", 0.8332, 0.9945, 0.8079], ["O", 0.7388, 0.2807, 0.5834], ["Hf", 0.9748, 0.9712, 0.8341], ["O", 0.3491, 0.2296, 0.9258], ["O", 0.504, 0.7578, 0.5746], ["Al", 0.0507, 0.0615, 0.6339], ["O", 0.7199, 0.4157, 0.8731], ["O", 0.8333, 0.0858, 0.7288], ["O", 0.9078, 0.6728, 0.5617], ["O", 0.7553, 0.078, 0.5431], ["O", 0.9167, 0.8317, 0.8631], ["O", 0.2493, 0.4114, 0.9665], ["O", 0.1368, 0.0798, 0.5916], ["O", 0.6549, 0.9559, 0.7765], ["O", 0.7659, 0.2345, 0.6717], ["O", 0.7681, 0.9928, 0.9506], ["Hf", 0.291, 0.3505, 0.815], ["O", 0.5211, 0.3356, 0.641], ["O", 0.1217, 0.0769, 0.7366], ["Hf", 0.2063, 0.1394, 0.9225], ["O", 0.1004, 0.7275, 0.6605], ["O", 0.543, 0.9699, 0.5261], ["O", 0.2822, 0.973, 0.9471], ["O", 0.1377, 0.0039, 0.8864], ["O", 0.7155, 0.574, 0.7836], ["O", 0.0304, 0.0082, 0.5182], ["O", 0.2217, 0.2137, 0.7935], ["O", 0.4959, 0.5599, 0.5113], ["O", 0.1094, 0.6106, 0.9614], ["O", 0.0077, 0.1274, 0.8149], ["O", 0.4587, 0.1558, 0.7539], ["O", 0.9368, 0.2717, 0.7411], ["O", 0.7324, 0.1919, 0.8085], ["O", 0.2166, 0.8433, 0.5149], ["O", 0.7827, 0.2881, 0.5106], ["Al", 0.0384, 0.5922, 0.9125], ["Al", 0.438, 0.1661, 0.8865], ["Hf", 0.5541, 0.2468, 0.7996], ["O", 0.9504, 0.5845, 0.6331], ["Hf", 0.8064, 0.9422, 0.7468], ["Hf", 0.2831, 0.1468, 0.74], ["O", 0.8956, 0.6966, 0.7955], ["O", 0.9174, 0.2825, 0.8631], ["O", 0.3115, 0.8175, 0.898], ["O", 0.6974, 0.7469, 0.8377], ["Al", 0.6438, 0.6412, 0.6362], ["O", 0.4289, 0.8347, 0.7812], ["Hf", 0.6538, 0.0875, 0.9227], ["O", 0.3639, 0.3374, 0.7531], ["O", 0.7563, 0.9236, 0.6866], ["O", 0.5793, 0.4259, 0.8071], ["Hf", 0.8235, 0.0767, 0.6658]]}, "definitions": "The barrier for holes is the channel's valence edge less the insulator's, and that for electrons is the insulator's conduction edge less the channel's. By our own rule, the glass's valence edge passes over one filled level for every 20 anions, which in oxides usually puts it 0.2 to 0.7 eV under the highest, and with nitrogen can put it further. Its conduction edge passes over up to as many empty levels that are spread over fewer than ten atoms.", "run_times": ["r²SCAN and HSE06 on the channel's crystal in our DFT code (8 atoms): 64 s on 16 vCPUs (AMD EPYC).", "melt, quench and vibrations of the glass with PET-MAD, 6 runs (112 atoms): 1,629 to 2,533 s each on 4 vCPUs (AMD EPYC).", "r²SCAN relaxation of the glass in our DFT code, 6 runs (112 atoms): 223 to 724 s each on 16 vCPUs (AMD EPYC, Intel Xeon).", "levels of the glass in our DFT code, once with HSE06 and twice with dielectric-dependent PBE0, 6 runs (112 atoms): 414 to 774 s each on 16 vCPUs (AMD EPYC, Intel Xeon).", "melt and quench of the insulator on the channel with PET-MAD, 10 runs (268 atoms): 626 to 1,908 s each on 16 vCPUs (AMD EPYC, Intel Xeon).", "r²SCAN relaxation of the stack in our DFT code, 10 runs (268 atoms): 408 to 962 s each on 16 vCPUs (AMD EPYC, Intel Xeon)."]}